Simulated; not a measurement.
{"formula": "K6O2BrCl", "space_group": "Cmmm", "property": "band gap", "method": {"name": "HSE06, without phonons or spin–orbit coupling, but for the values that name the coupling", "program": "dft", "known_error": "In our tests on 150 semiconductors to which it gave 1 to 4 eV, HSE06 missed the measured gap by 0.3 eV on average, and was up to about 1 eV too narrow in ionic ones."}, "structure": {"cell": {"a": 10.121, "b": 10.14, "c": 5.204}, "sites": [["K", "4e", 0.25, 0.25, 0], ["K", "4h", 0.3012, 0, 0.5], ["K", "4j", 0, 0.2052, 0.5], ["O", "4f", 0.25, 0.25, 0.5], ["Br", "2a", 0, 0, 0], ["Cl", "2b", 0.5, 0, 0]], "relaxed_in": "r²SCAN+rVV10", "starting_structure": "a calculated one, made by putting other elements into a structure from the Materials Project or the Crystallography Open Database and relaxing it with the learned potential PET-OMat"}, "values": {"band_gap_eV": 2.32, "gap_type": "direct", "valence_top_at": "Γ", "conduction_bottom_at": "Γ", "least_direct_gap_eV": 2.32, "band_gap_with_spin_orbit_eV": 2.32}, "ground_state": {"method": "r²SCAN+rVV10", "program": "dft", "energy_above_hull_meV_per_atom": 18, "band_gap_eV": 1.42, "magnetic_order": "none"}, "notes_on_the_results": {"notes": ["Spin–orbit coupling doesn't change the gap in r²SCAN on this structure, and so is taken not to change HSE06's."]}, "run_times": {"this_property": ["HSE06 single point with band energies (10 atoms, 54 k-points, bands at 3 k-points): 14 s on 16 vCPUs (Intel Xeon).", "r²SCAN single point, 2 runs (10 atoms): 6 s (48 k-points) and 10 s (144 k-points) on 4 vCPUs (AMD EPYC).", "r²SCAN single point with band energies, 2 runs (10 atoms, 48 k-points): 6 s (bands at 4 k-points) and 12 s (bands at 67 k-points) on 4 vCPUs (AMD EPYC).", "r²SCAN+SOC single point with band energies (10 atoms, 48 k-points, with a search for the band edges over many further k-points): 10 s on 16 vCPUs (Intel Xeon).", "Together these used 8.7 vCPU-minutes.", "Of these, the runs added for a study of the band edges with spin–orbit coupling (methods run: r²SCAN, r²SCAN+SOC) used 4.9 vCPU-minutes.", "A calculation may also rest on runs that weren't added for it."]}}